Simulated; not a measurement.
{"formula": "LiAg(NO3)2", "space_group": "C2/c", "property": "spin–orbit splittings at the band edges", "method": {"name": "r²SCAN with spin–orbit coupling", "program": "dft", "known_error": "In our tests on 11 semiconductors with no atom heavier than tellurium, r²SCAN's split-off energies were typically 5% under the measured ones (in Carrier and Wei, arXiv:cond-mat/0403409), while its gaps are usually too narrow, and its spin splittings have had only one test against measurement (Sakano et al., arXiv:1205.3005)."}, "notes": ["The bands, and so the gap, were made self-consistent with spin–orbit coupling, with no atom moved.", "The crystal has an inversion, which with time reversal keeps every level twofold, so no band's spins are split.", "Coordinates of k are in the reciprocal axes of the conventional cell.", "The remaining notes are on the crystal's structure and ground state.", "r²SCAN puts Cu's and Ag's filled d levels too high, so such a compound's gap is typically 0.8 to 1.5 eV too narrow, and can close."], "structure": {"cell": {"a": 8.199, "b": 9.785, "c": 5.987, "beta": 104.67}, "sites": [["Li", "4e", 0, 0.096, 0.25], ["Ag", "4e", 0, 0.6399, 0.25], ["N", "8f", 0.2505, 0.1365, 0.7414], ["O", "8f", 0.1193, 0.0827, 0.6172], ["O", "8f", 0.1396, 0.4367, 0.1327], ["O", "8f", 0.2309, 0.2359, 0.2567]], "relaxed_in": "r²SCAN", "starting_structure": "a calculated one from the Alexandria database"}, "values": {"r²SCAN_gap_without_the_coupling_eV": 2.19, "r²SCAN_gap_with_the_coupling_eV": 2.16, "valence_top_at": "near k = (0, 0.99, 0)", "conduction_bottom_at": "near k = (0, 0.99, 0)", "valence_spin_splitting_meV": 0, "valence_spin_splitting_coefficient_α_eV_Å": 0, "conduction_spin_splitting_meV": 0, "conduction_spin_splitting_coefficient_α_eV_Å": 0}, "ground_state": {"method": "r²SCAN", "program": "dft", "energy_above_hull_meV_per_atom": 35, "magnetic_order": "none"}, "notes_on_the_results": {"notes": ["Without the coupling, neither edge is a threefold level that lies clear of the other bands, so no split-off energy is given."]}, "run_times": {"this_property": ["r²SCAN+SOC single point with band energies (20 atoms, 40 k-points, with a search for the band edges over many further k-points): 25 s on 16 vCPUs (Intel Xeon)."]}}